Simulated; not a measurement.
{"film": "amorphous In–Zn oxide (In:Zn = 5:1)", "defect": "one added H", "method": "Plane-wave PAW DFT in VASP 6.6.1, with the potentials In_d, Ga_d_GW, Zn, O and H, at 450 eV, in a periodic amorphous cell of about 72 metal atoms, made self-consistent at the one k-point (¼, ¼, ¼). Each run begins with a rough one in PBEsol, which in a charged cell gives a BRMIX warning, as it starts from neutral atoms. Every run is a single point at a structure that r²SCAN relaxed in our DFT code, in a cell that a learned potential had quenched. A defect's structure is a minimum from a search about one site. It needn't be the lowest there, nor its charge the stable one. The cell has one defect for about 100 O, and a uniform background cancels any charge. Its O are matched to the perfect film's by the least movement, which also names any vacant site, and a distance from the defect is from the nearest of that site and its H. r²SCAN and LAK are meta-GGAs, and HSE06 is a screened hybrid. A shift is a core electron's binding energy, as XPS sees it, less its element's mean in the perfect cell. An initial-state shift has no hole, and is that of the depth of r²SCAN's 1s level, for the metals too. A shift with the hole comes from the cost in total energy of taking an electron from one atom's O 1s, In 3d, Ga 2p or Zn 2p shell and out of the cell, while the valence electrons relax, without spin, and the atoms and the other core electrons are held. That cost less the 1s level's depth is set against its mean over eight O, or two atoms of that metal, drawn at random from the perfect cell, and the difference is added to the initial-state shift. A defect's cell is aligned with the perfect one on the levels of the half of the atoms that lie furthest from the defect. The atoms described are any hydroxyl's O, the nearest metal to any H on metal and, where electrons are trapped, the nearby metal or pair of metals whose spheres gain most s electrons in r²SCAN. Beside an H, those must also match the metals that hold the electrons in our DFT code. If that leaves no O or no metal, the most changed one is added, which is that within 4 Å whose 1s level the defect moves most, up or down. In, Ga and Zn count as bonded to O within 2.65, 2.35 and 2.5 Å, and to H within 2.45, 2.2 and 2.25, and H to O within 1.3.", "film's_making": "The film is modelled by 7 cubic, periodic and stoichiometric cells of 174 atoms, with no surface and no hydrogen of their own. A learned potential cooled each from a melt, at 30 K/ps from 1,900 to 700 K, at no pressure. Most compositions were cooled more slowly, but those like this one then tend to crystallise. 1 more of this film's cells was dropped for beginning to crystallise. r²SCAN relaxed the cells to zero pressure, though a cube keeps a shear stress of about 1 GPa, and aged them: it put a vacancy (neutral, and +2) or a proton at each O, or a hydride beside each metal atom, relaxed, undid that and relaxed again, and kept any form that was over 0.04 eV lower with no O–O or metal–metal bond. A wider search can still find lower ones. A sputtered or ALD film isn't made so, and its structure may differ.", "known_errors": "An initial-state shift can have the wrong sign beside a defect: in our first 450 or so defects, r²SCAN's hole added 0.4 to 1.0 eV at a hydroxyl, and took 0.3 to 1.0 eV from a metal with trapped electrons, 0.2 ± 0.1 from a hydride's metal and 0.1 ± 0.2 from an O beside a vacancy. Beside a charged defect that was alone, with no free carriers, the shifts would be roughly 0.2 eV higher for each positive charge and lower for each negative one, which can be 100% of them, and that isn't added. The few drawn atoms leave the zero of the shifts with a hole unsure by about 0.04 eV, or 8% of a shift of 0.5 eV. In five defects' cells, a cutoff of 600 eV or four k-points moved r²SCAN's shifts by at most 0.01 eV, or 2% of their mean size. Between gases, such shifts were within about 5% of those of PySCF with all electrons, though each metal had only two or three gases. No larger cell was tried, and no second code has repeated a film.", "lab_check": "Against hydroxyls' measured O 1s shifts in eight crystalline hydroxides and oxyhydroxides, r²SCAN's were 14% (0.16 eV) off on average, mostly too small, which passes our bar of 25%. LAK's and HSE06's were 12% off. In amorphous InGaZnO₄, ZnGa₂O₄ and ZnAl₂O₄, seven separations of O 1s from a metal's line, less the same in that metal's own oxide, were 92% (0.23 eV) off in r²SCAN, which misses that bar, though the sources themselves scatter by 0.1 to 0.3 eV. The shifts of metal–metal bonds in GaSe and InSe had the right sign and were 33% too small, but are too few for a test. No shift at a vacancy or a hydride was checked.", "series": "XPS shifts: added H atoms in amorphous In–Zn oxide (In:Zn = 5:1)", "cell": {"name": "cell 4, site 96", "atoms_with_no_defect": "In60 Zn12 O102", "side_Å": 13.25, "film's_density_g/cm³": 6.63}, "charge": "−1", "hydrogen_is": "H on metal", "atoms_within_4_Å_of_the_defect_or_described_below,_by_their_numbers_in_this_cell,_xyz_in_Å": "H 174: 0.00 0.00 0.00; In 39: -1.63 0.43 0.52; In 38: 1.27 -1.46 0.10; In 31: 0.86 1.90 -0.48; O 96: 1.66 -0.11 -1.48; O 125: -0.29 1.86 1.60; O 154: -0.55 -2.42 -0.18; O 133: -1.21 1.91 -1.10; O 109: 1.47 -0.71 2.13; O 172: -1.46 -1.22 2.24; O 145: -2.69 -0.43 -1.30; Zn 71: -1.56 0.59 -2.58; O 110: 2.50 1.67 0.85; In 9: 1.39 1.35 2.78; In 30: -1.98 -2.39 -1.82; O 120: -0.91 -1.28 -3.29; In 50: 1.13 -0.66 -3.49; O 132: 2.19 2.42 -2.02; O 169: -3.47 0.91 1.36; In 53: -1.82 -3.14 1.33; In 55: 0.36 -1.77 3.48; O 147: 2.45 -3.09 0.51", "about_this_form": ["This form is a minimum in r²SCAN, but not in HSE06. Relaxing it in HSE06 in our DFT code led to another structure, with a move of 0.5 Å. All values here, HSE06's included, are at r²SCAN's structure.", "This form came from a search for H on metal, which usually isn't the lowest at this charge: in r²SCAN a hydroxyl beside a metal–metal bond is often lower."], "atoms": [{"line": "O 1s of atom 154", "is": "the most changed O within 4 Å", "neighbours_(and_how_many_O_each_metal_has)": "In at 2.08 Å (4 O), In at 2.10 Å (5 O), In at 2.17 Å (6 O)", "from_the_defect_Å": 2.49, "in_the_perfect_film": "In at 2.17 Å (4 O), In at 2.23 Å (6 O), In at 2.28 Å (5 O), In at 2.29 Å (6 O)", "moved_from_there_Å": 0.7, "initial-state_shift_in_r²SCAN_eV": -0.67, "of_which_the_change_from_the_perfect_film_eV": -0.96, "shift_with_the_hole_eV": {"r²SCAN": -0.62, "LAK": -0.62, "HSE06": -0.64}}, {"line": "In 3d of atom 39", "is": "the nearest metal to an H on metal", "neighbours": "O at 2.08, 2.23, 2.24, 2.28 and 2.38 Å; H at 1.76 Å; nearest metal In at 3.06 Å", "from_the_defect_Å": 1.76, "in_the_perfect_film": "O at 2.14, 2.19, 2.20, 2.23, 2.26 and 2.46 Å; nearest metal Zn at 3.13 Å", "moved_from_there_Å": 0.24, "initial-state_shift_in_r²SCAN_eV": 0.41, "of_which_the_change_from_the_perfect_film_eV": -0.16, "shift_with_the_hole_eV": {"r²SCAN": 0.19, "LAK": 0.2, "HSE06": 0.21}}], "other_atoms_within_4_Å": {"columns": "the atom (and its neighbours), its distance from the defect in Å, its initial-state shift in r²SCAN, and the change in that from the perfect film, in eV", "rows": ["In 38 (4 O and 1 H, was 4 O) 1.94 0.02 -0.33", "In 31 (6 O and 1 H, was 6 O) 2.14 0.11 0.25", "O 96 (In4) 2.22 -0.07 -0.36", "O 125 (In4) 2.47 -0.35 -0.32", "O 133 (In3Zn) 2.52 -0.02 -0.06", "O 109 (In3) 2.68 -0.12 -0.09", "O 172 (In4) 2.94 0.48 0.07", "O 145 (In2Zn2) 3.02 0.11 0.18", "Zn 71 (4 O, was 5 O) 3.07 0.42 0.18", "O 110 (In4) 3.13 0.16 0.05", "In 9 (6 O) 3.39 -0.15 -0.02", "In 30 (6 O) 3.60 -0.60 -0.10", "O 120 (In3Zn) 3.65 0.17 0.02", "In 50 (6 O) 3.73 0.16 0.01", "O 132 (In4) 3.84 -0.30 -0.05", "O 169 (In3Zn) 3.84 0.98 0.11", "In 53 (5 O) 3.87 0.20 -0.32", "In 55 (5 O) 3.92 0.36 0.07", "O 147 (In2Zn) 3.97 0.17 -0.22"]}, "initial-state_shifts_in_r²SCAN_of_the_cell's_102_O": {"mean_change_from_the_perfect_film_of_the_12_within_4_Å_eV": -0.14, "greatest_eV": {"here": 0.98, "at_the_same_sites_in_the_perfect_film": 0.88}, "number_over_+0.8_eV": {"here": 1, "at_the_same_sites_in_the_perfect_film": 1}}, "rough_addition_to_the_shifts_beside_the_defect_if_it_were_alone,_with_no_background_or_free_carriers,_as_a_point_charge_in_the_film's_calculated_static_permittivity_eV": -0.17, "mean_seconds_for_one_hole_on_16_vCPUs,_with_the_last_two_starting_from_r²SCAN's_orbitals": {"the start in PBEsol": 213, "r²SCAN": 328, "LAK": 502, "HSE06": 2332}, "run_times": ["r²SCAN ground state, with core levels and field gradients, in VASP, 2 runs (174 to 175 atoms): 573 to 667 s each on 16 vCPUs (Intel Xeon).", "single points with a core hole in r²SCAN, then LAK, then HSE06, in VASP, 2 runs (175 atoms): 3,315 to 3,440 s each on 16 vCPUs (AMD EPYC, Intel Xeon).", "LAK ground state, with core levels and field gradients, in VASP (175 atoms): 567 s on 16 vCPUs (Intel Xeon).", "HSE06 ground state, with core levels and field gradients, in VASP (175 atoms): 2,951 s on 16 vCPUs (AMD EPYC)."]}